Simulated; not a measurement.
{"formula": "Zr2Sb", "space_group": "P-62m", "property": "plasma frequency and Fermi velocity", "method": {"name": "r²SCAN", "program": "The DFT code and BoltzTraP2 26.3.1", "known_error": "In our tests on 28 metals, its plasma frequencies missed the measured ones by 13% in the median and were mostly too high, most of all in the magnets Fe and FeSn, at 1.7 and 2.6 times the measured."}, "notes": ["BoltzTraP2 interpolated the bands from 228 irreducible k-points. The sums over the Fermi surface are at 300 K, without spin–orbit coupling. The plasma frequency is Drude's, unscreened. All electrons are taken to have one mean free path λ, which isn't calculated. Correlations that make electrons heavier are left out."], "caution": "The crystal's structure or ground state is in some doubt; see the notes after the results.", "structure": {"cell": {"a": 7.689, "c": 4.013}, "sites": [["Zr", "3f", 0.4065, 0, 0], ["Zr", "3g", 0.7428, 0, 0.5], ["Sb", "1a", 0, 0, 0], ["Sb", "2d", "1/3", "2/3", 0.5]], "relaxed_in": "r²SCAN", "starting_structure": "a calculated one from the Alexandria database"}, "values": {"plasma_frequency_eV": 2.01, "rms_fermi_velocity_1e5_m_per_s": 1.8, "resistivity_times_mean_free_path_1e-16_ohm_m2": 26.2, "lowest_plasma_frequency_eV": 1.82, "highest_plasma_frequency_eV": 2.1, "resistivity_times_mean_free_path_along_best_axis_1e-16_ohm_m2": 25.8, "resistivity_times_mean_free_path_along_worst_axis_1e-16_ohm_m2": 27.2}, "ground_state": {"method": "r²SCAN", "program": "dft", "energy_above_hull_meV_per_atom": 45, "magnetic_order": "none"}, "notes_on_the_results": {"notes": ["The plasma frequency is 2.10 eV in the ab plane and 1.82 along c, with a root mean square of 2.01. On their own k-mesh, these sums have 1.10 states per eV and atom at the Fermi level.", "The resistivity times λ is 25.8 × 10⁻¹⁶ Ω m² in the ab plane and 27.2 along c, with a harmonic mean of 26.2.", "The remaining notes are on the crystal's structure and ground state.", "The crystal lies 45 meV per atom above another structure of this formula, one from the Materials Project in space group I4/mmm."]}, "run_times": {"this_property": ["r²SCAN single point with band energies (9 atoms, 250 k-points, bands at 49 k-points): 25 s on 4 vCPUs (Intel Xeon).", "r²SCAN single point with band energies, 4 runs (9 atoms, 250 k-points): from 14 s (bands at 228 k-points) to 22 s (bands at 320 k-points) on 16 vCPUs (Intel Xeon), summing to 72 s.", "BoltzTraP2, band interpolation and Boltzmann transport, 3 runs (9 atoms, 6 bands): from 3 s (49 irreducible k-points) to 3 s (228 irreducible k-points) on 4 vCPUs (AMD EPYC), summing to 9 s.", "Together these used 21 vCPU-minutes."]}}